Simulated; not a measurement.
{"formula": "Ti5CuSb3", "space_group": "P6_3/mcm", "property": "Mössbauer parameters", "of": {"nucleus": "121Sb"}, "method": {"name": "r²SCAN", "program": "dft", "known_error": "In our tests its isomer shifts missed 16 measured ones by 0.5 mm/s on average, and its quadrupole couplings missed 83 measured ones of various elements, three of them Sb's, by 10% in the median."}, "notes": ["The parameters are for atoms at rest. Velocities are for the γ ray of 37.13 keV. The coupling is eQVzz, for the ground level's tabulated quadrupole moment Q of −543 mb (Stone, IAEA, INDC(NDS)-0833, 2021).", "The isomer shift is against InSb, from the density at the nucleus by a straight line that is fitted to the measured shifts of 16 sites. In our tests that line put InSb itself at +0.47 mm/s, and not at zero. How well it ranks similar crystals hasn't been tested.", "Spin–orbit coupling is left out, which can move the gradients at and beside Sb. In our tests it moved some heavy elements' by next to nothing, and Bi's in Bi₂Se₃ by over half.", "Where the asymmetry is near 1, the signs and Vzz's axis say little."], "values": {"sites": {"Sb": {"isomer_shift_mm_per_s": 1.97, "quadrupole_coupling_mm_per_s": 2.71, "Vzz_1e21_V_per_m2": -6.17, "asymmetry": 0.87, "Vzz_axis": "at right angles to c"}}}, "structure": {"cell": {"a": 8.145, "c": 5.476}, "sites": [["Ti", "4d", "1/3", "2/3", 0], ["Ti", "6g", 0.2671, 0, 0.25], ["Cu", "2b", 0, 0, 0], ["Sb", "6g", 0.617, 0, 0.25]], "relaxed_in": "r²SCAN", "starting_structure": "a calculated one from the Materials Project"}, "ground_state": {"method": "r²SCAN", "program": "dft", "energy_above_hull_meV_per_atom": 0, "magnetic_order": "none"}, "notes_on_the_results": {"notes": ["By Löwdin's projections, Sb's valence shell holds 1.53 s and 3.83 p electrons, of which the p orbital along the axis of Vzz holds 1.31 electrons, and the two across it 1.26 each on average. These counts move charge from anions to cations, so they compare only between sites with like neighbours, and to about 0.03 electron. In our tests an imbalance of under 0.2 electron followed the gradient poorly. In a few test crystals an s electron was worth about −19 mm/s of shift, and a p electron +1."]}, "run_times": {"this_property": ["r²SCAN single point with electric field gradients (18 atoms, 768 k-points): 19 s on 16 vCPUs (AMD EPYC).", "r²SCAN single point with electric field gradients (18 atoms, 324 k-points): 34 s on 4 vCPUs (AMD EPYC).", "r²SCAN single point (18 atoms, 324 k-points): 45 s on 4 vCPUs (AMD EPYC).", "Together these used 10 vCPU-minutes."]}}